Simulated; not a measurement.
{"material": "Fm-3m HfN(100) on Im-3m Mo(100)", "family": "joints between two conductors", "design": {"substrate": "Mo", "film": "HfN", "fit": 1}, "method": "One abrupt interface between two stoichiometric slabs in vacuum, at 0 K, with the film strained to the substrate. Indices are on the axes of each space group's standard setting. Each crystal was relaxed beforehand in r²SCAN+rVV10 in VASP. The learned potential PET-MAD ranked its faces and endings, and with D3 chose the arrangement, and but for magnetic metals and some other magnets set the film's thinning and inner displacements and each slab's far face, which DFT holds as they are. r²SCAN+rVV10 in our DFT code (PAW, 480 eV, dipole correction) relaxed up to 6 Å on each side of the interface, and the same atoms of each slab alone, for up to three pairs of endings. The values are those of the pair with the highest work of separation less the cost of its two cuts, which is the potential's less what the bare slabs gain in DFT.", "check_against_measurements": {"summary": "The works were compared with published values for 30 pairs. The 6 pairs of solid elements, whose values rest on estimated surface energies, were 0.27 J/m² off (root mean square), but the 24 of a metal on a carbide, nitride or boride, mostly measured as liquid drops and then raised by 28% (the median by which the solid metals' calculated surface energies exceed their liquids' measured surface tensions), were 1.3 J/m² too high on average, and their differences hardly beat predicting none (1.15 against 1.26 J/m²). The work functions of 41 faces, nearly all of elements, were 0.31 eV off, and 0.11 eV too low on average. Works between other compounds, and the distance, are unchecked. About a fifth of the library was added after this comparison: most of its magnets, ordered alloys and semimetals, every crystal of over 24 atoms, and those with Pr, Nd or a noble gas.", "properties": {"work of separation": {"bar": "missed, with an error in a change of 1.18 J/m², against a bar of 0.45 and 1.44 for predicting no change", "least_change_taken_as_resolved": "1.45 J/m²"}, "contact potential": {"bar": "missed, with an error in a change of 0.41 eV, against a bar of 0.30 and 0.82 for predicting no change", "least_change_taken_as_resolved": "0.45 eV"}}}, "warnings": ["Nothing tests how far the two crystals would react in time, or whether this interface could be grown. Other faces, endings or oxygen contents can give very different values."], "substrate": {"formula": "Mo", "space_group": "Im-3m", "lattice_lengths_A": [3.149, 3.149, 3.149], "face": "(100)", "cells_in_the_ending": 1, "outer_planes_before_relaxing": "Mo, Mo at 1.6 Å", "bare_work_function_eV": 3.88}, "film": {"formula": "HfN", "space_group": "Fm-3m", "lattice_lengths_A": [4.514, 4.514, 4.514], "face": "(100)", "cells_in_the_ending": 1, "outer_planes_before_relaxing": "HfN, HfN at 2.3 Å", "on_the_relaxed_bare_face": "each element's outermost atom lies at a depth of 0.0 Å for N and 0.2 Å for Hf", "note": "The lattice lengths are the unstrained crystal's, and the bare levels the strained film's.", "bare_work_function_eV": 2.19}, "fit": "1 cell of HfN(100) on 1 of Mo(100), with [01-1] along [001], in 9.9 Å² and 20 atoms; the film is strained by −1.4% and −1.4% in the plane and +0.6% along its normal", "values": {"work_of_separation_J_per_m2": 5.98, "shortest_distance_across_A": 2.21, "contact_potential_eV": -1.69}, "standard_errors": {}, "definitions": {"work_of_separation_J_per_m2": "The energy to part the interface into two relaxed slabs, with the film still strained.", "shortest_distance_across_A": "The shortest distance between an atom of the substrate and one of the film.", "contact_potential_eV": "The film's work function less the substrate's, on the bare faces that join."}, "search": ["the learned potential PET-MAD, with D3's dispersion, relaxed 32 placings, and has a work of separation of 5.61 J/m² for this one", "HfN ends, before relaxing and in one cell of its face, in HfN, HfN at 2.3 Å"], "other_endings": [], "bonding": "shortest distance across 2.21 Å (N–Mo, the film's atom first); contacts within 1.17 times their covalent radii and 0.7 Å of both atoms' shortest: N–Mo 10.1 per nm² at 2.21 Å, Hf–Mo 10.1 per nm² at 3.38 Å", "structure": {"cell_A": [[3.149, 0.0, 0.0], [0.0, 3.149, 0.0], [0.0, 0.0, 38.4]], "symbols": "Mo Mo Mo Mo Mo Mo Mo Mo Hf N Hf N Hf N Hf N Hf N Hf N", "substrate_atoms": 8, "positions_from_the_learned_potential_A": [[1.58, 1.58, 7.04], [0.0, 0.0, 8.4], [1.58, 1.58, 10.06], [0.0, 0.0, 11.59], [1.57, 1.58, 13.2], [3.15, 0.01, 14.72], [1.57, 1.58, 16.37], [3.14, 0.01, 17.83], [3.15, 0.01, 31.14], [1.57, 1.59, 31.36], [1.57, 1.58, 28.97], [3.14, 0.01, 28.99], [3.14, 0.01, 26.71], [1.57, 1.59, 26.71], [1.57, 1.58, 24.46], [3.14, 0.01, 24.45], [3.14, 0.01, 22.19], [1.57, 1.58, 22.13], [1.57, 1.58, 19.74], [3.14, 0.0, 20.01]], "relaxed_positions_A": [[1.58, 1.58, 7.04], [0.0, 0.0, 8.4], [1.58, 1.58, 10.06], [0.0, 0.0, 11.59], [1.57, 1.58, 13.2], [3.15, 0.0, 14.71], [1.57, 1.58, 16.36], [3.15, 0.0, 17.8], [3.15, 0.0, 31.14], [1.58, 1.58, 31.36], [1.57, 1.58, 28.97], [3.15, 0.0, 28.99], [3.15, 0.0, 26.71], [1.57, 1.58, 26.71], [1.57, 1.58, 24.45], [3.15, 0.0, 24.47], [3.15, 0.0, 22.2], [1.57, 1.58, 22.11], [1.57, 1.58, 19.73], [3.15, 0.0, 20.01]], "largest_force_eV_per_A": 0.057}, "run_times": ["structure search with the learned potential PET-MAD and D3 (20 atoms): 47 s on 16 vCPUs (Intel Xeon).", "r²SCAN+rVV10 relaxation of a slab in our DFT code, 3 runs (8 to 20 atoms): 21 to 35 s each on 16 vCPUs (AMD EPYC).", "r²SCAN+rVV10 single point of a slab in our DFT code, 3 runs (8 to 20 atoms): 7 to 22 s each on 16 vCPUs (AMD EPYC)."]}